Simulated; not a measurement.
{"formula": "BaC2O4·2H2O", "space_group": "P2_1/c", "property": "effective masses", "method": {"name": "r²SCAN+rVV10 without spin–orbit coupling or phonons, as the bare bands' conductivity masses, averaged over each edge's carriers at 300 K", "program": "The DFT code and BoltzTraP2 26.3.1"}, "notes": ["A carrier's mass is the harmonic mean over directions.", "The distance to the next band is the least at one k-point, among the states within 0.1 eV of the edge.", "Values are capped at 50 mₑ. A heavier mass is only rough, and the interpolation's noise can make it far too light.", "Coordinates of k are in the reciprocal axes of the conventional cell.", "The remaining notes are on the crystal's structure and ground state.", "The gap in r²SCAN+rVV10 is typically 20 to 30% too narrow, by our tests."], "caution": "Some of these results are doubtful; see the notes after them.", "values": {"electron_mass_mₑ": 4.9, "electron_masses_by_direction_mₑ": {"along c": 2.0, "along b": 10, "normal to the bc plane": "over 50"}, "electron_density_of_states_mass_mₑ": 6.4, "effective_density_of_conduction_states_at_300_K_per_cm3": 4e+20, "conduction_bottom_at": "zone-boundary point k = (0.5, 0, 0)", "distance_to_the_next_conduction_band_eV": 0.0, "hole_mass_mₑ": 10, "hole_masses_by_direction_mₑ": {"at 18° from a": 5.0, "at 18° from the normal to the ab plane": 17, "along b": 30}, "hole_density_of_states_mass_mₑ": 11, "effective_density_of_valence_states_at_300_K_per_cm3": 9.2e+20, "valence_top_at": "Γ", "distance_to_the_next_valence_band_eV": 0.0}, "structure": {"cell": {"a": 7.394, "b": 11.011, "c": 6.994, "beta": 105.9}, "sites": [["Ba", "4e", 0.1941, 0.0093, 0.2888], ["H", "4e", 0.2522, 0.2175, 0.9022], ["H", "4e", 0.3632, 0.5227, 0.2747], ["H", "4e", 0.4058, 0.1109, 0.7366], ["H", "4e", 0.4643, 0.242, 0.4653], ["C", "4e", 0.0378, 0.7469, 0.4894], ["C", "4e", 0.2086, 0.6994, 0.4206], ["O", "4e", 0.0125, 0.6412, 0.9954], ["O", "4e", 0.0615, 0.1652, 0.9622], ["O", "4e", 0.2296, 0.5862, 0.4241], ["O", "4e", 0.3107, 0.7237, 0.8687], ["O", "4e", 0.353, 0.2524, 0.8508], ["O", "4e", 0.4199, 0.028, 0.6902]], "relaxed_in": "r²SCAN+rVV10", "starting_structure": "a calculated one from the Materials Project"}, "ground_state": {"method": "r²SCAN+rVV10", "program": "dft", "energy_above_hull_meV_per_atom": 29, "magnetic_order": "none"}, "notes_on_the_results": {"notes": ["Electrons, whose edge lies at the zone-boundary point k = (0.5, 0, 0): 1.99 mₑ along c, 10.3 along b and 65 normal to the bc plane, with a harmonic mean of 4.89. Their density-of-states mass, with all bands and valleys, is 6.38 mₑ. At the edge's own wavevector, the next band lies 0.09 eV higher. Among the states within 0.1 eV of the edge, that vertical distance falls to zero."], "on_the_method": {"known_error": "We have no test on bands as narrow as its electrons' and holes', whose masses depend strongly on the functional, and whose real carriers often hop as small polarons."}}, "run_times": {"this_property": ["r²SCAN+rVV10 single point with band energies, 5 runs (52 atoms, 20 k-points): from 17 s (bands at 36 k-points) to 78 s (bands at 320 k-points) on 16 vCPUs (AMD EPYC), summing to 4.1 min.", "BoltzTraP2, band interpolation and Boltzmann transport (52 atoms, 12 bands, 317 irreducible k-points): 5 s on 4 vCPUs (AMD EPYC).", "Together these used 66 vCPU-minutes."]}}